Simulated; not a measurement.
{"formula": "TlMnVF6", "space_group": "C2", "property": "effective masses", "method": {"name": "r²SCAN+U without spin–orbit coupling or phonons, as the bare bands' conductivity masses, averaged over each edge's carriers at 300 K", "program": "The DFT code and BoltzTraP2 26.3.1"}, "notes": ["A carrier's mass is the harmonic mean over directions.", "The distance to the next band is the least at one k-point, among the states within 0.1 eV of the edge.", "A density-of-states mass is that of one band with both spins which would hold as many carriers.", "The moments are held in their order, which a real crystal may have lost at 300 K. Another order, even of nearly the same energy, can halve or double a heavy mass.", "Values are capped at 50 mₑ. A heavier mass is only rough, and the interpolation's noise can make it far too light.", "These masses can depend strongly on the U, and with the same U two codes differed by a quarter in one of our tests. Real carriers in such a crystal may hop as small polarons, which are left out.", "Coordinates of k are in the reciprocal axes of the conventional cell.", "The remaining notes are on the crystal's structure and ground state.", "The crystal's structure is within 0.1 Å of space group P312.", "In our tests on five chlorides and bromides, the gap in r²SCAN with a U was up to 1.5 eV too narrow. We have tested no fluoride, whose gap may be several eV too narrow.", "r²SCAN+U can choose the wrong magnetic order, or give one to a crystal that really has none.", "With a U, an order of the d orbitals can distort a crystal far more than it really does."], "caution": "Some of these results are doubtful; see the notes after them.", "values": {"electron_mass_mₑ": 36, "electron_masses_by_direction_mₑ": {"along [101]": 18, "at 4° from [10−1]": "over 50", "along b": "over 50"}, "electron_density_of_states_mass_mₑ": 12, "effective_density_of_conduction_states_at_300_K_per_cm3": 1e+21, "conduction_bottom_at": "zone-boundary point k = (0, 1, 0.5)", "distance_to_the_next_conduction_band_of_its_spin_eV": 1.7, "distance_to_the_conduction_bottom_of_the_other_spin_eV": 1.3, "hole_mass_mₑ": 15, "hole_masses_by_direction_mₑ": {"along [10−1]": 8.6, "along b": 15, "at 4° from [101]": "over 50"}, "hole_density_of_states_mass_mₑ": 8.5, "effective_density_of_valence_states_at_300_K_per_cm3": 6.2e+20, "valence_top_at": "zone-boundary point k = (0, 1, 0.5)", "distance_to_the_next_valence_band_of_its_spin_eV": 0.01, "distance_to_the_valence_top_of_the_other_spin_eV": 1.9}, "structure": {"cell": {"a": 5.535, "b": 9.509, "c": 5.87, "beta": 90.41}, "sites": [["Tl", "2a", 0, 0, 0], ["Mn", "2b", 0, 0.3304, 0.5], ["V", "2b", 0, 0.6653, 0.5], ["F", "4c", 0.1151, 0.5088, 0.6875], ["F", "4c", 0.1741, 0.7996, 0.6868], ["F", "4c", 0.2052, 0.1797, 0.6836]], "relaxed_in": "r²SCAN+U (U = 1.7 eV on Mn and 1 eV on V)", "starting_structure": "a calculated one from the Alexandria database"}, "ground_state": {"method": "r²SCAN+U", "program": "dft", "energy_above_hull_meV_per_atom": 38, "magnetic_order": "ferromagnetic", "kind_of_order_is_decided_in_this_method": false}, "notes_on_the_results": {"notes": ["Electrons, whose edge lies at the zone-boundary point k = (0, 1, 0.5): 17.5 mₑ along [101], 63 at 4° from [10−1] and 92 along b, with a harmonic mean of 35.8. Their density-of-states mass, that of one band with both spins which would hold as many carriers as all their valleys do, is 11.7 mₑ. At the edge's own wavevector, the next band of its spin lies 1.90 eV higher. Among the states within 0.1 eV of the edge, that vertical distance falls to about 1.70 eV. The other spin's edge lies about 1.30 eV higher.", "Holes, whose edge lies at the zone-boundary point k = (0, 1, 0.5): 8.64 mₑ along [10−1], 15.2 along b and 56 at 4° from [101], with a harmonic mean of 15.0. Their density-of-states mass, that of one band with both spins which would hold as many carriers as all their valleys do, is 8.47 mₑ. At the edge's own wavevector, the next band of its spin lies 0.04 eV lower. Among the states within 0.1 eV of the edge, that vertical distance falls to about 0.01 eV. The other spin's edge lies about 1.90 eV lower.", "The gap of these bands, 1.75 eV, is well under HSE06's, 3.50, but HSE06 can overstate the gaps of such compounds, so either may be the nearer.", "The remaining notes are on the crystal's structure and ground state.", "The crystal's relaxation began in space group P312 with 9 atoms in the primitive cell, and didn't keep that symmetry.", "The magnetic order is undecided, since the lowest states are too close to rank with confidence.", "The gap depends on the order: in r²SCAN+U and on the same k-points, another state, with opposed spins and no net moment, has a gap that is 0.08 eV wider."], "on_the_method": {"known_error": "We have no test on magnets or on bands as narrow as its electrons' and holes', whose masses depend strongly on the functional and the U, and whose real carriers often hop as small polarons."}}, "run_times": {"this_property": ["r²SCAN+U single point with band energies, 4 runs (9 atoms, 256 k-points, spin-polarised): from 43 s (bands at 186 k-points) to 62 s (bands at 320 k-points) on 16 vCPUs (Intel Xeon), summing to 3.5 min.", "BoltzTraP2, band interpolation and Boltzmann transport (9 atoms, 3 bands, 261 irreducible k-points): 5 s on 4 vCPUs (AMD EPYC).", "Together these used 57 vCPU-minutes."]}}